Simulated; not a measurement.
{"formula": "Sc3Te", "space_group": "Pnma", "property": "relaxed structure and formation energy", "method": {"name": "r²SCAN", "program": "dft", "known_error": "On compounds other than oxides and halides in our tests, it missed measured formation enthalpies by 0.06 eV per atom and volumes by 1.6% on average. Its competing phases and elements may have used any of our builds. Put on one zero, their energies agreed within 0.13 meV per atom in nine of ten, but about one magnetic run in fifty ended in another state."}, "notes": ["A learned potential took the relaxation's first steps, and DFT finished it. No distortion of lower symmetry was looked for, except any that an order of spins or orbitals brings, so the crystal may be unstable against one.", "The values with spin–orbit coupling rest on a further run, with no atom moved and the spins started along c. All the others leave it out.", "The hull is built from a list of measured and predicted phases of these elements, in the same method. Most of those were relaxed by a learned potential and then loosely by DFT, which in a few left the potential's cell as it was.", "In our tests the cohesive energies of 22 transition metals missed by 0.4 eV per atom on average, and a compound carries its elements' errors in proportion.", "A label such as Sc1 counts that element's sites, in the structure's order.", "The formation energy is relative to hcp Sc (ferromagnetic in r²SCAN, unlike the real metal; the moments lower that metal by about 40 meV per Sc atom) and trigonal Te."], "caution": "Some of these results are doubtful; see the notes after them.", "values": {"formation_energy_eV_per_atom": -0.647, "energy_above_hull_meV_per_atom": 50, "cohesive_energy_eV_per_atom": 4.24, "band_gap_eV": 0.0, "states_at_fermi_level_per_eV_per_atom": 0.39, "unenhanced_sommerfeld_coefficient_mJ_per_K2_per_mol_of_atoms": 0.91, "density_g_per_cm3": 4.49, "volume_Å3_per_atom": 24.25, "magnetic_order": "antiferromagnetic", "kind_of_order_is_decided_in_this_method": true, "net_moment_μB_per_formula_unit": 0.0, "formation_energy_with_spin_orbit_eV_per_atom": -0.642, "band_gap_with_spin_orbit_eV": 0.0, "states_at_fermi_level_with_spin_orbit_per_eV_per_atom": 0.39, "dimensions_of_bonding": 3, "is_polar": false, "nearest_neighbours_Å": {"Sc–Te": 2.89}, "neighbours": {"Sc1": "3 Te (1 at 2.90, 1 at 2.92 and 1 at 3.57 Å, the nearest two 142° apart) and 10 Sc at 3.28 to 3.69 Å", "Sc2": "3 Te (1 at 2.89, 1 at 2.95 and 1 at 3.01 Å) and 9 Sc at 3.18 to 3.77 Å", "Te": "9 Sc (8 at 2.89 to 3.01 and 1 at 3.57 Å)"}, "lowest_mixture_of_other_formulas": [{"formula": "Sc8Te3", "space_group": "C2/m", "share_of_atoms": 0.917, "formation_energy_eV_per_atom": -0.761, "structure_is_from": "the Materials Project"}, {"formula": "Sc", "share_of_atoms": 0.083}], "energy_above_that_mixture_meV_per_atom": 50}, "structure": {"cell": {"a": 6.826, "b": 9.192, "c": 6.184}, "sites": [["Sc", "4c", 0.0169, 0.25, 0.1553], ["Sc", "8d", 0.1999, 0.0372, 0.6196], ["Te", "4c", 0.3775, 0.25, 0.9012]], "relaxed_in": "r²SCAN", "before_relaxation": {"source": "a calculated one from the Alexandria database", "space_group": "Pnma", "cell": {"a": 6.842, "b": 9.222, "c": 6.103}, "sites": [["Sc", "4c", 0.016, 0.25, 0.1467], ["Sc", "8d", 0.2016, 0.0346, 0.6204], ["Te", "4c", 0.3844, 0.25, 0.8978]]}}, "notes_on_the_results": {"notes": ["The states at the Fermi level are averaged over about 0.1 eV. Its bands overlap so little that this average may be what gives it most of them, so they and the Sommerfeld coefficient are only rough.", "Through its 3 Te, Sc1 shares edges with 2 Sc, and corners with 20 Sc (Sc–Te–Sc 62 to 145°). Through its 3 Te, Sc2 shares edges with 3 Sc, and corners with 18 Sc (Sc–Te–Sc 62 to 142°).", "Another structure of this formula, one from Alexandria in space group Cmcm, lies 30 meV per atom below the crystal. That structure has a formation energy of −0.677 eV per atom and 23.8 Å³ per atom, and is listed with 8 atoms in its primitive cell. On its own mesh of k-points, that structure's gap is zero in r²SCAN (a full calculation may find another magnetic order, and a gap that differs by about 1 eV).", "DFT often gives a metal weak moments that the real one lacks, so this one's may not be real.", "Any gap is under 0.05 eV, as the valence and conduction bands touch or nearly do."]}, "run_times": {"relaxation_and_ground_state": ["The learned potential PET-MAD, first guess at the structure, which DFT may not use (16 atoms): 16 s on 4 vCPUs (AMD EPYC).", "r²SCAN single point, 2 runs (16 atoms): 17 s (120 k-points, light settings) and 30 s (24 k-points, spin-polarised) on 4 vCPUs (AMD EPYC).", "r²SCAN single point, 11 runs (16 atoms, spin-polarised): from 16 s to 70 s (both of those: 120 k-points, light settings) on 16 vCPUs (AMD EPYC), summing to 5.9 min.", "r²SCAN relaxation, 2 runs (16 atoms, spin-polarised, 6 steps): 40 s (96 k-points) and 1.8 min (240 k-points) on 16 vCPUs (AMD EPYC).", "r²SCAN single point with band energies (16 atoms, 240 k-points, bands at 201 k-points, spin-polarised): 94 s on 16 vCPUs (AMD EPYC).", "r²SCAN single point with density of states (16 atoms, 64 k-points, 512-point k-mesh for the density of states, spin-polarised): 89 s on 16 vCPUs (AMD EPYC).", "r²SCAN+SOC single point with density of states (16 atoms, 64 k-points, 512-point k-mesh for the density of states): 9.6 min on 16 vCPUs (AMD EPYC).", "Together these used 5.7 vCPU-hours."]}}